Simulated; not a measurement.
{"formula": "Sr2Zn4Sn3Ge", "space_group": "P-4m2", "property": "plasma frequency and Fermi velocity", "method": {"name": "r²SCAN", "program": "The DFT code and BoltzTraP2 26.3.1", "known_error": "In our tests on 28 metals, its plasma frequencies missed the measured ones by 13% in the median and were mostly too high, most of all in the magnets Fe and FeSn, at 1.7 and 2.6 times the measured."}, "notes": ["BoltzTraP2 interpolated the bands from 1440 irreducible k-points. The sums over the Fermi surface are at 300 K, without spin–orbit coupling. The plasma frequency is Drude's, unscreened. All electrons are taken to have one mean free path λ, which isn't calculated. Correlations that make electrons heavier are left out."], "values": {"plasma_frequency_eV": 4.84, "rms_fermi_velocity_1e5_m_per_s": 9.98, "resistivity_times_mean_free_path_1e-16_ohm_m2": 22.7, "lowest_plasma_frequency_eV": 1.81, "highest_plasma_frequency_eV": 5.78, "resistivity_times_mean_free_path_along_best_axis_1e-16_ohm_m2": 16.3, "resistivity_times_mean_free_path_along_worst_axis_1e-16_ohm_m2": 109}, "structure": {"cell": {"a": 4.57, "c": 11.188}, "sites": [["Sr", "2g", 0, 0.5, 0.2523], ["Zn", "1a", 0, 0, 0], ["Zn", "1b", 0.5, 0.5, 0], ["Zn", "2g", 0, 0.5, 0.6296], ["Sn", "1c", 0.5, 0.5, 0.5], ["Sn", "2g", 0, 0.5, 0.8646], ["Ge", "1d", 0, 0, 0.5]], "relaxed_in": "r²SCAN", "starting_structure": "a calculated one from the Alexandria database"}, "ground_state": {"method": "r²SCAN", "program": "dft", "energy_above_hull_meV_per_atom": 16, "magnetic_order": "none"}, "notes_on_the_results": {"notes": ["The plasma frequency is 5.78 eV in the ab plane and 1.81 along c, with a root mean square of 4.84. On their own k-mesh, these sums have 0.21 states per eV and atom at the Fermi level.", "The resistivity times λ is 16.3 × 10⁻¹⁶ Ω m² in the ab plane and 109 along c, with a harmonic mean of 22.7."]}, "run_times": {"this_property": ["r²SCAN single point with band energies (10 atoms, 196 k-points, bands at 40 k-points): 23 s on 4 vCPUs (AMD EPYC).", "r²SCAN single point with band energies, 8 runs (10 atoms, 196 k-points): from 13 s (bands at 98 k-points) to 48 s (bands at 1,440 k-points) on 16 vCPUs (AMD EPYC), summing to 4.1 min.", "BoltzTraP2, band interpolation and Boltzmann transport, 5 runs (10 atoms): from 4 s (5 bands, 40 irreducible k-points) to 19 s (6 bands, 1,440 irreducible k-points) on 4 vCPUs (AMD EPYC), summing to 47 s.", "Together these used 71 vCPU-minutes."]}}